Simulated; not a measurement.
{"formula": "Ag8TeBr6", "space_group": "R-3", "property": "orbital make-up of the electronic states", "method": {"name": "r²SCAN+rVV10, with Löwdin's projections of the states", "program": "our DFT code", "known_error": "In our tests on 61 crystals, our DFT code and VASP agreed within 0.05 eV on a centre and 1 point on a share nine times in ten, but another choice of orbitals often changes a share by 10 to 60% of itself, and typically moves a centre by 0.1 eV, or by 0.3 for an early metal's d and 0.7 for a metal's p."}, "notes": ["Our DFT code projects the states on free atoms' orbitals, made orthogonal by Löwdin's method, and our own script averages over energy, so counts and shares are approximate.", "A shell's centre is the mean energy of the middle 80% of its filled states, over all its element's atoms, and its marks are the means around their 10% and 90% points. Its count includes its share of the bonds, so a formally empty shell has one too.", "Energies are from the valence-band top, and states are counted down to −12 eV, or −17 for Te 5s, Te 5p and Br 4p. A shell may have gaps between its marks, so its centre is a mean and needn't be a level. Weight in a distant band can pull a mark far out, and the centre too.", "The shares of the highest filled and the lowest empty state are means over any states that are degenerate with them. Those within 0.3 eV can differ, since a flatter band nearby can outweigh that state.", "These states are calculated without spin–orbit coupling, which would split Br 4p and Te 5p.", "The remaining notes are on the crystal's structure and ground state.", "r²SCAN+rVV10 puts Cu's and Ag's filled d levels too high, so such a compound's gap is typically 1 to 2 eV too narrow, and can close."], "caution": "Some of these results are doubtful; see the notes after them.", "structure": {"cell": {"a": 11.229, "c": 10.097}, "sites": [["Ag", "6c", 0, 0, 0.2943], ["Ag", "18f", 0.051, 0.2399, 0.1453], ["Te", "3a", 0, 0, 0], ["Br", "18f", 0.0301, 0.2474, 0.648]], "relaxed_in": "r²SCAN+rVV10", "starting_structure": "a calculated one from the Alexandria database"}, "values": {"filled_shells": {"Ag 4d": {"electrons_per_atom": 9.9, "centre_eV": -3.27, "lower_mark_eV": -4.7, "upper_mark_eV": -1.9}, "Te 5s": {"electrons_per_atom": 1.8, "centre_eV": -11.18, "lower_mark_eV": -11.2, "upper_mark_eV": -7.7}, "Te 5p": {"electrons_per_atom": 4.8, "centre_eV": -2.53, "lower_mark_eV": -5.2, "upper_mark_eV": -0.2}, "Br 4p": {"electrons_per_atom": 5.5, "centre_eV": -3.25, "lower_mark_eV": -5.0, "upper_mark_eV": -1.1}}, "shares_within_0.3_eV_of_the_valence_band_top_percent": {"Ag 4d": 33, "Te 5p": 32, "Br 4p": 28, "the rest": 7}, "shares_within_0.3_eV_of_the_conduction_band_bottom_percent": {"Te 5s": 10, "Br 4p": 7, "Ag 4d": 4, "Te 5p": 3, "the rest": 77}, "shares_of_the_highest_filled_state_percent": {"Ag 4d": 35, "Te 5p": 32, "Br 4p": 28, "the rest": 6}, "shares_of_the_lowest_empty_state_percent": {"Te 5s": 11, "Ag 4d": 3, "Br 4p": 2, "the rest": 84}}, "ground_state": {"method": "r²SCAN+rVV10", "program": "our DFT code", "energy_above_hull_meV_per_atom": 42, "magnetic_order": "none"}, "notes_on_the_results": {"notes": ["The rest of the states lies in shells that aren't named, such as most elements' outer s, or in no orbital, as between the atoms. At the conduction-band bottom it is so large that the named shells are a poor description. Most metals' empty p shells aren't projected on, so their neighbours' counts and shares take in part of that weight."]}, "run_times": {"this_property": ["Our DFT code, r²SCAN+rVV10 single point with density of states (15 atoms, 4×4×4 k-mesh, 8×8×8 k-mesh for the density of states): 47 s on 16 vCPUs (Intel Xeon)."]}}